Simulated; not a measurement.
{"formula": "Y6SnAs2Te3", "space_group": "C2/m", "property": "Bader charges", "method": {"name": "r²SCAN+rVV10, with Bader's analysis of the density", "program": "our DFT code", "known_error": "In our tests on over 100 crystals, our DFT code's and VASP's mean charges of an element differed by 0.01 e in the median, and by about 0.3 e at most, in perchlorates, where our DFT code's match a calculation with all the electrons."}, "notes": ["Sites are numbered by element in the order of the structure's list, and are given only where an element's atoms differ by 0.05 e or more.", "A Bader charge is not an oxidation state: in a salt it's usually smaller, and in an alloy it also counts how the atoms share the space.", "Our own script averages the atoms' charges, and gives any maximum of the density on a bond between two like atoms of a non-metal or metalloid to those atoms.", "Electrons between the atoms, as in an electride, count as an atom's unless the density has a maximum there.", "The values leave out spin–orbit coupling."], "values": {"mean_charges_e": {"Y": 1.72, "Sn": -1.99, "As": -1.99, "Te": -1.45}, "charges_of_unlike_sites_e": {"Y1": 1.73, "Y2": 1.75, "Y3": 1.68}, "mean_basin_volumes_Å3": {"Y": 16.6, "Sn": 40.3, "As": 34.9, "Te": 40.8}}, "structure": {"cell": {"a": 18.711, "b": 4.25, "c": 8.617, "beta": 104.13}, "sites": [["Y", "4i", 0.1649, 0, 0.1052], ["Y", "4i", 0.1741, 0, 0.5675], ["Y", "4i", 0.4919, 0, 0.7539], ["Sn", "2a", 0, 0, 0], ["As", "4i", 0.3319, 0, 0.6635], ["Te", "2c", 0, 0, 0.5], ["Te", "4i", 0.3343, 0, 0.1675]], "relaxed_in": "r²SCAN+rVV10", "starting_structure": "a calculated one from the Alexandria database"}, "ground_state": {"method": "r²SCAN+rVV10", "program": "our DFT code", "energy_above_hull_meV_per_atom": 16, "magnetic_order": "none"}, "run_times": {"this_property": ["Our DFT code, r²SCAN+rVV10 single point with Bader charges (12 atoms, 288 k-points): 24 s on 16 vCPUs (AMD EPYC)."]}}